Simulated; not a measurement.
{"formula": "NaLaCo4P4", "space_group": "P4/mmm", "property": "electric field gradients and quadrupole couplings", "method": {"name": "r²SCAN", "program": "dft", "known_error": "In our tests on 74 crystals, none a known magnet or with a U, 83 quadrupole couplings lay typically 10% from the measured ones, but small ones can be far off, and in four salts with nearly degenerate d orbitals Fe's Mössbauer splittings were mostly 1.6 to 3 times too large."}, "notes": ["The gradients are for atoms at rest. Vzz is the tensor's principal value of largest size. A coupling is the size of eQVzz/h, for the isotope's tabulated quadrupole moment Q (Stone, IAEA, INDC(NDS)-0833, 2021). A site's number counts its element's sites in the structure's order.", "The gradients are those of the magnetic state, whose order, uneven filling of the orbitals or slight distortion can give a site a gradient or an asymmetry that the structure's symmetry forbids. Where it makes a site's atoms differ, the largest is given. An NQR line leaves out the hyperfine field of that order, which would split it.", "The remaining notes are on the crystal's structure and ground state.", "r²SCAN puts the magnetic metals Cr, Fe and Co too low in energy beside many of their compounds, so one that has been made can seem unstable, most of all where that element is among its competing phases.", "r²SCAN can give a metal moments that are too large, or that the real one lacks, and can choose the wrong order."], "caution": "Some of these results are doubtful; see the notes after them.", "structure": {"cell": {"a": 3.775, "c": 10.278}, "sites": [["Na", "1a", 0, 0, 0], ["La", "1d", 0.5, 0.5, 0.5], ["Co", "4i", 0, 0.5, 0.228], ["P", "2g", 0, 0, 0.3368], ["P", "2h", 0.5, 0.5, 0.1178]], "relaxed_in": "r²SCAN", "starting_structure": "a calculated one, made by putting other elements into a structure from the Materials Project or the Crystallography Open Database and relaxing it with the learned potential PET-OMat"}, "values": {"sites": {"Na": {"Vzz_1e21_V_per_m2": -0.44, "asymmetry": 0.0, "Vzz_axis": "along c", "isotope": "23Na", "quadrupole_coupling_size_MHz": 1.1, "highest_NQR_line_MHz": 0.548}, "La": {"Vzz_1e21_V_per_m2": -4.29, "asymmetry": 0.0, "isotope": "139La", "quadrupole_coupling_size_MHz": 21.4, "highest_NQR_line_MHz": 4.58}, "Co": {"Vzz_1e21_V_per_m2": -1.64, "asymmetry": 0.47, "isotope": "59Co", "quadrupole_coupling_size_MHz": 16.6, "highest_NQR_line_MHz": 3.48}, "P1": {"Vzz_1e21_V_per_m2": 1.35, "asymmetry": 0.0}, "P2": {"Vzz_1e21_V_per_m2": 5.21, "asymmetry": 0.0}}}, "ground_state": {"method": "r²SCAN", "program": "dft", "energy_above_hull_meV_per_atom": 8, "magnetic_order": "ferromagnetic", "kind_of_order_is_decided_in_this_method": false}, "notes_on_the_results": {"notes": ["At La, Co, P1 and P2, a coarser mesh of k-points may change the gradient by up to a quarter, or by 0.04 × 10²¹ V/m² where it is small.", "The remaining notes are on the crystal's structure and ground state.", "The magnetic order is undecided, since the lowest states are too close to rank with confidence."]}, "run_times": {"this_property": ["r²SCAN single point with electric field gradients, 2 runs (10 atoms, spin-polarised): 54 s (1,296 k-points) and 81 s (2,700 k-points) on 16 vCPUs (Intel Xeon)."]}}